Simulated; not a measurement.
{"formula": "YAlSe3", "space_group": "Cm", "property": "orbital make-up of the electronic states", "method": {"name": "r²SCAN+rVV10, with Löwdin's projections of the states", "program": "our DFT code", "known_error": "In our tests on 61 crystals, our DFT code and VASP agreed within 0.05 eV on a centre and 1 point on a share nine times in ten, but another choice of orbitals often changes a share by 10 to 60% of itself, and typically moves a centre by 0.1 eV, or by 0.3 for an early metal's d and 0.7 for a metal's p."}, "notes": ["Our DFT code projects the states on free atoms' orbitals, made orthogonal by Löwdin's method, and our own script averages over energy, so counts and shares are approximate.", "A shell's centre is the mean energy of the middle 80% of its filled states, over all its element's atoms, and its marks are the means around their 10% and 90% points. Its count includes its share of the bonds, so a formally empty shell has one too.", "Energies are from the valence-band top, and states are counted down to −17 eV. A shell may have gaps between its marks, so its centre is a mean and needn't be a level. Weight in a distant band can pull a mark far out, and the centre too.", "The shares of the highest filled and the lowest empty state are means over any states that are degenerate with them. Those within 0.3 eV can differ, since a flatter band nearby can outweigh that state.", "The rest of the states lies in shells that aren't named, such as most elements' outer s, or in no orbital, as between the atoms. Most metals' empty p shells aren't projected on, so their neighbours' counts and shares take in part of that weight.", "The d shell of Y is wide enough to take in part of the neighbours' states, so its weight in the filled states can be too high.", "These states are calculated without spin–orbit coupling, which would split Se 4p.", "The remaining notes are on the crystal's structure and ground state.", "The gap in r²SCAN+rVV10 is typically 20 to 30% too narrow, by our tests."], "caution": "The crystal's structure or ground state is in some doubt; see the notes after the results.", "structure": {"cell": {"a": 21.001, "b": 3.839, "c": 6.574, "beta": 99.6}, "sites": [["Y", "2a", 0, 0, 0], ["Y", "2a", 0.1408, 0, 0.5755], ["Al", "2a", 0.4343, 0, 0.4286], ["Al", "2a", 0.7072, 0, 0.0727], ["Se", "2a", 0.2494, 0, 0.9222], ["Se", "2a", 0.4197, 0, 0.7745], ["Se", "2a", 0.5434, 0, 0.3461], ["Se", "2a", 0.5974, 0, 0.8756], ["Se", "2a", 0.7212, 0, 0.4352], ["Se", "2a", 0.8911, 0, 0.2347]], "relaxed_in": "r²SCAN+rVV10", "starting_structure": "a calculated one from the Alexandria database"}, "values": {"filled_shells": {"Y 4d": {"electrons_per_atom": 1.8, "centre_eV": null, "lower_mark_eV": null, "upper_mark_eV": -0.8}, "Al 3p": {"electrons_per_atom": 1.7, "centre_eV": null, "lower_mark_eV": null, "upper_mark_eV": -1.5}, "Se 4p": {"electrons_per_atom": 4.6, "centre_eV": -2.08, "lower_mark_eV": -4.3, "upper_mark_eV": -0.6}}, "shares_within_0.3_eV_of_the_valence_band_top_percent": {"Se 4p": 90, "Y 4d": 5, "Al 3p": 1, "the rest": 4}, "shares_within_0.3_eV_of_the_conduction_band_bottom_percent": {"Y 4d": 73, "Se 4p": 12, "Al 3p": 6, "the rest": 9}, "shares_of_the_highest_filled_state_percent": {"Se 4p": 93, "Y 4d": 3, "Al 3p": 1, "the rest": 3}, "shares_of_the_lowest_empty_state_percent": {"Y 4d": 73, "Se 4p": 12, "Al 3p": 4, "the rest": 11}}, "ground_state": {"method": "r²SCAN+rVV10", "program": "our DFT code", "energy_above_hull_meV_per_atom": 34, "magnetic_order": "none"}, "notes_on_the_results": {"notes": ["Part of Y 4d lies far down, among the s bands, which pull its lower mark down to −10.7 eV, and can pull its centre too, which comes out at −2.98 eV, so neither is given as a value.", "Part of Al 3p lies far down, among the s bands, which pull its lower mark down to −12.4 eV, and can pull its centre too, which comes out at −5.59 eV, so neither is given as a value.", "The remaining notes are on the crystal's structure and ground state.", "Another structure of this formula, one from Alexandria in space group Pm, lies 9 meV per atom below the crystal."]}, "run_times": {"this_property": ["Our DFT code, r²SCAN+rVV10 single point with density of states (10 atoms, 196 k-points, 2,025-point k-mesh for the density of states): 74 s on 16 vCPUs (AMD EPYC)."]}}